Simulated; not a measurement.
{"defect": "interstitial H", "place": "2.3 Å into the amorphous Si₃N₄ from interface 2, amorphous Si₃N₄ over amorphous Al₂O₃", "stack": "amorphous Al₂O₃ on amorphous Si₃N₄", "series": ["interstitial H in a stack of amorphous Al₂O₃ on amorphous Si₃N₄, by its depth at interface 2, amorphous Si₃N₄ over amorphous Al₂O₃"], "model": "The clean cell has 256 atoms and is 11.0 × 11.0 Å in the plane. It repeats 12 Å of amorphous Si₃N₄ and 11 Å of amorphous Al₂O₃, with no vacuum. The periodic stack has 12 Å of amorphous Si₃N₄ and 11 Å of amorphous Al₂O₃, with two abrupt interfaces and no hydrogen. Both glasses were melted and quenched together, with walls to keep their atoms from mixing, on the learned potential NEP89, and then annealed on the learned potential PET-MAD, while a restraint kept the layers from polarising along the normal. This one was chosen from 8 that r²SCAN relaxed, by their energies, gaps, built-in fields and odd coordinations. r²SCAN aged it by keeping whichever of 280 local disturbances lowered it, and relaxed its atoms and its period at a fixed area. It keeps a mean in-plane compression of 3 GPa, the interfaces' own included. The disorder of so small a cell leaves a built-in field of about 0.4 V/nm in the amorphous Si₃N₄ and 0.8 V/nm in the amorphous Al₂O₃, in r²SCAN. It is one model of many possible local structures. Its offsets depend much on the model, and shouldn't be taken for a real stack's. It puts Al₂O₃'s conduction edge over 1 eV under Si₃N₄'s, where this study's stacks of each on Si imply about 0.3 eV.", "method": "Plane-wave PAW DFT in our DFT code, with waves that fade out about a cutoff of 510 eV and end at 561, the one k-point (¼, ¼, ¼) and 0.01 eV of Gaussian smearing. The meta-GGA r²SCAN and the screened hybrid HSE06 each relaxed all the atoms, at a fixed lattice. The learned potential PET-MAD, which knows no charge, relaxed 70 starts near this site and proposed 16 forms. Rough neutral single points, and then the relaxed states' orbitals, suggested which charges could be stable with the Fermi level between about -0.2 and 4.4 eV on HSE06's scale below. No charge past ±4 was tried, nor past ±2 in a cell that differs from the clean one only by an O atom or an added H. r²SCAN relaxed the likeliest forms, and some that were built by rule, with the charge +1, 0 or −1. In each charge that it held, it also relaxed any new form among the lowest two that another learned potential found from those forms and 32 or more distortions. That search had two rounds, whose starts and forms are counted together, repeats included. The second had more and other distortions, and handed up to twice as many forms to r²SCAN. HSE06 relaxed the lowest of them and further starts, with the charge +1 or −1. Each charge's lowest state was then solved again, in every functional, with a free spin and a search for lower electronic states. A charge counts only if it stays at the defect. Its periodic images are removed by this study's own solution of Komsa and Pasquarello's model, with a Gaussian charge and a fitted dipole between layers of calculated permittivity, lined up at the far atoms. As a check, HSE06 relaxed each state again in a cell of twice the area, without that search. A layer's band edges are calculated apart, in the same functional on a k-mesh, and lined up by the potential at its inner atoms. They are the bulk material's, and lack a thin layer's confinement, though a monolayer's are those of the lone sheet. A crystal's have r²SCAN's shift from spin–orbit coupling, which nothing else has, and a glass's lie in the tails of its bands. No energy has vibrations or temperature.", "known_errors": "Against 10 measured levels of dangling bonds at Si and SiC under SiO₂, HSE06 was 0.58 eV off on average (28% of the gap). That failed our check, as it did no better between like cases than predicting no change. On Si its +1/0 levels were on average 0.31 eV too low (28%), and its 0/−1 levels 0.13 eV too high (12%). On SiC those of a C adatom over a second-layer C, which may not be the measured centre, were 2.01 eV too high (62%). Against 46 measured levels of main-group defects in bulk crystals, placed in the middle of such stacks' channels, HSE06 gave a value for 43, and was 0.13 eV off on average (7% of the gap). That missed our marks, but beat predicting no change between like cases. Against 24 measured levels of transition metals placed likewise, HSE06 was 0.18 eV off on average (13% of the gap). That passed our check. Against 9 measured levels in insulators, which are less surely assigned, HSE06 gave a value for 7, and was 0.54 eV off on average (8% of the insulator's calculated gap), mostly too low. That missed our marks, but beat predicting no change between like cases. Against 36 measured valence offsets at insulators, HSE06 was 0.73 eV off on average (36% of their size), mostly too low. That missed our marks, but beat predicting no change between like cases. HSE06's isotropic hyperfine couplings were a median of 22% from 9 measured ones. That missed our marks, but beat predicting no change between like cases. This stack's HSE06 barrier for electrons from amorphous Si₃N₄ into amorphous Al₂O₃, as a mean over its interfaces, is 1.60 eV (29% of the latter layer's calculated gap) under the difference of their measured barriers on Si, and has the opposite sign, so which side's band edge is the higher is probably wrong here. At the nitride's K centre (a dangling bond on Si with three N behind it), HSE06 had the neutral's spin on that Si, as measured, at 6 of 6 sites, and the measured negative U at 2 of 6 sites (with no value at 1). The mean of its two levels was 1.22 eV too low (27% of the gap). This is no independent check. A 4×4 k-mesh moved r²SCAN's formation energies of seven defects by up to 0.03 eV (about 1%) in a stack on Si that is 12 Å wide, and a Si vacancy's by 0.18 eV (about 5%) in one of 11 Å. The search for forms had one round unless the method says two, and it can miss a lower one, above all in a glass. After one round, a harder search put some charge over 0.1 eV lower in r²SCAN in 18 of 70 random defects, by 0.55 eV on average (19% of those formation energies) and up to 1.3. After two, a third round did so in 8 of 50 others, by 0.47 eV on average (23% of those formation energies) and up to 1.0. A state with fewer than two unpaired electrons had our DFT code's light search for lower electronic states, and its standard one lowered none of 180 such states. In 139 defects, VASP's r²SCAN levels on the same structures differed by 0.02 eV on average (0.8% of the first layer's HSE06 gap).", "notes": ["In HSE06 the conduction band of amorphous Al₂O₃ reaches into the gap of amorphous Si₃N₄, to 3.30 eV, so a level or a Fermi level over that lies in that band."], "conventions": "Edges, levels and orbitals count from each functional's own valence edge of amorphous Si₃N₄, where that layer comes nearest to the defect. A formation energy has the Fermi level there, and exchanges atoms with H₂ molecules. Atoms keep their numbers in the clean stack. The near atoms' places count from the defect's centre, with z across the layers. Each is at its periodic image nearest that, so a bond may cross the cell's edge. An IAO charge is an atom's charge in our DFT code's intrinsic atomic orbitals. A distortion includes any shift of whole layers against each other, which so small a cell can exaggerate.", "band_edges_eV": {"HSE06": {"amorphous Si₃N₄": {"valence": 0.0, "conduction": 4.44}, "amorphous Al₂O₃": {"valence": -2.13, "conduction": 3.3}}, "HISS": {"amorphous Si₃N₄": {"valence": 0.0, "conduction": 5.27}, "amorphous Al₂O₃": {"valence": -2.34, "conduction": 4.17}}, "TASK": {"amorphous Si₃N₄": {"valence": 0.0, "conduction": 4.51}, "amorphous Al₂O₃": {"valence": -2.09, "conduction": 4.03}}, "r²SCAN": {"amorphous Si₃N₄": {"valence": 0.0, "conduction": 3.55}, "amorphous Al₂O₃": {"valence": -1.91, "conduction": 2.46}}}, "lowest held charges as the Fermi level rises through the gap of amorphous Si₃N₄": {"HSE06": ["+1", "−1"], "HISS": ["+1", "−1"], "TASK": ["+1", "−1"], "r²SCAN": ["+1", "−1"]}, "charge_transition_levels": [{"charges": "+1/−1", "eV": {"HSE06": 2.39, "HISS": 2.84, "TASK": 1.83, "r²SCAN": 1.74}, "against amorphous Si₃N₄": {"in the gap": ["HSE06", "HISS", "TASK", "r²SCAN"]}, "in_HSE06": {"both_charges_can_be_the_lowest": true, "mass_weighted_distortion_angstrom_root_u": 12.0, "note": "The two charges differ in their bonds, so the distortion and any relaxation energy include that rebonding, which may have a barrier.", "from the edges of amorphous Si₃N₄, eV": {"over_valence": 2.39, "under_conduction": 2.06}, "from the edges of amorphous Al₂O₃, eV": {"over_valence": 4.52, "under_conduction": 0.92}, "eV in a cell of twice the area": 2.44}}], "charge_states": [{"charge": "+1", "formation_energy_eV": {"HSE06": -2.17, "HISS": -2.68, "r²SCAN": -1.48}, "in_HSE06": {"net_spin_moment_mu_B": 0, "atoms": [{"atom": "H257", "bonds_angstrom": {"N111": 1.023}, "iao_charge": 0.33}], "new_bonds_angstrom": {"N111–H257": 1.02}, "largest_move_of_a_host_atom_angstrom": {"within 5 Å": 0.18, "beyond": 0.07}, "included_correction_for_periodic_images_eV": 0.12, "near_atoms_angstrom": {"H257": [0.0, 0.0, 0.0], "N111": [-0.25, -0.92, -0.36], "Si41": [-0.54, -0.48, -2.1], "Si10": [-1.63, -1.27, 0.89], "Si32": [1.19, -1.95, -0.27], "N97": [0.18, 1.06, -2.06], "N114": [-2.32, 0.25, 0.29], "N116": [-0.76, -0.9, 2.29], "O182": [2.23, -1.04, -1.16], "N96": [1.73, -1.83, 1.38], "N124": [2.45, 1.53, 0.42], "Al141": [2.52, 0.75, -1.3], "N85": [0.06, 3.03, 0.06], "Si27": [-0.38, 2.59, -1.52], "Si33": [0.85, -1.18, 2.72], "N81": [-2.19, -0.49, -2.45], "N57": [1.3, 0.58, 3.02]}}, "change of HSE06's formation energy in a cell of twice the area, eV": 0.01, "higher_forms_without_the_electronic_search": {"r²SCAN": [{"eV_higher": 0.24, "net_spin_moment_mu_B": 0, "new_bonds_angstrom": {"N114–H257": 1.02}}, {"eV_higher": 1.16, "net_spin_moment_mu_B": 0, "new_bonds_angstrom": {"N97–H257": 1.02}, "broken_bonds_angstrom": {"N97–Al141": 2.88}}]}}, {"charge": "−1", "formation_energy_eV": {"HSE06": 2.6, "HISS": 3.01, "r²SCAN": 2.01}, "in_HSE06": {"net_spin_moment_mu_B": 0, "atoms": [{"atom": "H257", "bonds_angstrom": {"Si32": 1.453}, "iao_charge": -0.17}, {"atom": "Si32", "bonds_angstrom": {"H257": 1.453, "O182": 1.617, "N111": 1.705, "N96": 1.732}, "bond_angles_degrees": [100.7, 105.5, 108.7, 109.8, 115.9, 116.2], "iao_charge": 1.34, "iao_charge_in_the_clean_stack": 1.54}, {"atom": "N126", "bonds_angstrom": {"Si45": 1.68, "Al131": 1.813, "Al175": 1.929}, "bond_angles_degrees": [95.6, 106.8, 139.0], "iao_charge": -1.16, "iao_charge_in_the_clean_stack": -1.14}, {"atom": "N97", "bonds_angstrom": {"Si27": 1.706, "Si41": 1.725, "Al136": 1.862}, "bond_angles_degrees": [94.1, 118.8, 140.2], "iao_charge": -1.13, "iao_charge_in_the_clean_stack": -1.1}, {"atom": "Al141", "bonds_angstrom": {"O182": 1.753, "O247": 1.791, "N124": 1.874, "N58": 1.917}, "bond_angles_degrees": [87.8, 102.1, 103.5, 114.4, 120.8, 126.9], "iao_charge": 1.22, "iao_charge_in_the_clean_stack": 1.2}, {"atom": "Al175", "bonds_angstrom": {"O212": 1.849, "O190": 1.916, "N126": 1.929, "O194": 1.964, "N103": 2.062}, "iao_charge": 1.23, "iao_charge_in_the_clean_stack": 1.29}, {"atom": "O196", "bonds_angstrom": {"Al144": 1.759, "Al160": 1.775, "Al170": 1.891}, "bond_angles_degrees": [91.9, 92.6, 112.6], "iao_charge": -0.92, "iao_charge_in_the_clean_stack": -0.88}], "new_bonds_angstrom": {"Si32–H257": 1.45, "N126–Al175": 1.93, "Al170–O196": 1.89}, "broken_bonds_angstrom": {"Si32–N126": 4.16, "N97–Al141": 2.94, "Al175–O196": 3.18}, "largest_move_of_a_host_atom_angstrom": {"within 5 Å": 1.25, "beyond": 1.18}, "included_correction_for_periodic_images_eV": 0.0, "near_atoms_angstrom": {"H257": [0.64, 0.51, 0.59], "Si32": [1.16, -0.74, 0.07], "N111": [-0.25, -1.41, -0.61], "Si10": [-1.42, -1.38, 0.73], "Si41": [-0.55, -0.57, -2.1], "N114": [-2.26, 0.13, 0.27], "N97": [0.01, 1.06, -2.1], "N116": [-0.73, -0.99, 2.26], "O182": [2.29, -0.63, -1.08], "N96": [1.81, -1.58, 1.44], "N85": [0.05, 3.02, 0.12], "Si27": [-0.43, 2.59, -1.49], "Si33": [0.87, -1.13, 2.8], "N124": [2.66, 1.7, 0.47], "Al141": [2.83, 1.03, -1.27], "N57": [1.29, 0.66, 3.05], "N81": [-2.2, -0.57, -2.49], "O247": [2.35, 2.18, -2.56], "Al136": [0.76, 1.75, -3.66], "N103": [-1.85, 3.42, -1.8], "Al131": [0.52, -3.45, -2.58], "O194": [0.41, 3.69, -2.6], "Si45": [-0.66, -4.5, 0.28], "N126": [0.11, -4.56, -1.21], "N58": [4.5, 0.33, -1.9], "Al175": [-0.85, 5.16, -2.28], "O190": [-0.6, -4.47, -3.6], "O212": [-2.49, -5.0, -2.15], "Al170": [-0.11, 2.87, -6.14], "O196": [-0.81, 4.46, -5.39], "Al144": [-2.55, 4.59, -5.6], "Al160": [-0.48, 5.38, -6.87]}}, "change of HSE06's formation energy in a cell of twice the area, eV": 0.11, "higher_forms_without_the_electronic_search": {"r²SCAN": [{"eV_higher": 0.52, "net_spin_moment_mu_B": 0, "new_bonds_angstrom": {"Si25–H257": 1.63, "Al141–H257": 1.77, "Al162–H257": 1.79, "Al171–O247": 1.91}, "broken_bonds_angstrom": {"Al141–O247": 2.58}}, {"eV_higher": 0.77, "net_spin_moment_mu_B": 0, "new_bonds_angstrom": {"Si27–H257": 1.43}, "broken_bonds_angstrom": {"Si27–O194": 2.5}}, {"eV_higher": 1.23, "net_spin_moment_mu_B": 0, "new_bonds_angstrom": {"Si32–Al131": 2.5, "N111–H257": 1.02, "N126–Al175": 1.88}, "broken_bonds_angstrom": {"Si32–N126": 3.25, "N97–Al141": 2.78, "Al175–O196": 3.11}}, {"eV_higher": 1.53, "net_spin_moment_mu_B": 0, "new_bonds_angstrom": {"Si33–H257": 1.44}, "broken_bonds_angstrom": {"Si33–N74": 3.42}}, {"eV_higher": 2.25, "net_spin_moment_mu_B": 0, "new_bonds_angstrom": {"Si32–N106": 2.21, "Si32–H257": 1.61, "Si45–H257": 1.7}}, {"eV_higher": 2.42, "net_spin_moment_mu_B": 0, "new_bonds_angstrom": {"Si52–H257": 1.52}}]}}], "charges_tried_and_not_held": {"r²SCAN": {"0": "the charge or a change of bonds went elsewhere in the stack"}}, "agreement_of_the_functionals": {"formation_energies_of_one_sign": "2 of 2"}, "run_times": ["r²SCAN relaxation in our DFT code (256 atoms): 40 s on 16 vCPUs (AMD EPYC).", "search of the defect's forms with the learned potential PET-MAD, 2 runs (257 atoms): 311 to 426 s each on 16 vCPUs (AMD EPYC, Intel Xeon).", "r²SCAN single point with a search for lower states in our DFT code (256 atoms): 75 s on 16 vCPUs (AMD EPYC).", "r²SCAN rough single points on the proposed forms in our DFT code, 4 runs (257 atoms): 83 to 105 s each on 16 vCPUs (AMD EPYC 9755, Intel Xeon 6975P-C).", "r²SCAN relaxation in our DFT code, 20 runs (256 to 257 atoms): 9 to 24 s each on one H100.", "relaxations with a learned potential, and not DFT, 4 runs (257 atoms): 7 to 15 s each on one shared H100.", "r²SCAN single point with a search for lower states in our DFT code, 2 runs (257 atoms): 10 s each on one H100.", "HSE06 relaxation in our DFT code (256 atoms): 243 s on 16 vCPUs (AMD EPYC).", "HSE06 single point with a search for lower states in our DFT code (256 atoms): 25 s on one H200.", "HSE06 relaxation in our DFT code, 4 runs (257 to 513 atoms): 12 to 30 s each on one H100.", "HSE06 single point with a search for lower states in our DFT code, 2 runs (257 atoms): 26 s each on one H100.", "HISS single point with a search for lower states in our DFT code, 2 runs (257 atoms): 40 s each on one H100.", "HISS single point with a search for lower states in our DFT code (256 atoms): 45 s on one H200.", "TASK single point with a search for lower states in our DFT code, 2 runs (257 atoms): 11 s each on one H100.", "TASK single point with a search for lower states in our DFT code (256 atoms): 76 s on 16 vCPUs (AMD EPYC).", "HSE06 relaxation in our DFT code (512 atoms): 19 s on one H200."]}